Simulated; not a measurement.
{"material": "Al0.67Sc0.33N with Zn on 2.08% of the cation sites and Si on 2.08% of the cation sites, stress-free", "series": ["Al0.67Sc0.33N with 1 X on cation sites and 1 Si on cation sites, in a cell of 48 formula units, stress-free: the element X changes", "Al0.67Sc0.33N with 1 Zn on cation sites and 1 X on cation sites, in a cell of 48 formula units, stress-free: the element X changes", "Al0.67Sc0.33N with n Zn on cation sites and n Si on cation sites, in a cell of 48 formula units, stress-free: the number n changes"], "method": "Plane-wave PAW DFT in our DFT code, with static nuclei, in a neutral periodic cell of 48 formula units, Al30Sc16SiZnN48. Structures were searched with the learned potential PET-MAD, which also proposed the steps, and relaxed on r²SCAN+rVV10's forces at the k-point (¼, ¼, ¼). Values in r²SCAN, PBEsol and LDA are each relaxed again in that functional, on its own lattice, and HSE06's are single points on the r²SCAN+rVV10 structures. Energies, gaps and charges are taken on four k-points that include Γ, after a search for lower electronic states, which also tries spin in the main method, and in the others if the gap is narrow. A gap is between the last filled and the first empty level there, a defect's included. The smooth cutoff is centred at 570 eV, or 510 eV in HSE06. The cell's size and c/a are free, and it keeps its hexagonal shape. The cations are in one fixed quasi-random arrangement. Coordinations are Hoppe's effective ones, with their weighted bond lengths. The dopants' and vacancies' sites aren't searched again in the reversed state, so it can differ in energy. Uniform reversal is a climbing elastic band on which the columns of atoms along c are held in step. The atoms are otherwise free. A barrier is its top over the starting state. That top wasn't tested for a second unstable direction, so a lower way may lie beside it. The polarisation is half the charge that a reversal moves along c, by Berry phases. Those phases, and the images' and the reversed state's energies, are at (¼, ¼, ¼). The steepest slope is the field along c at which the band's own path would run downhill throughout. Nothing is relaxed in a field, so it only estimates the intrinsic coercive field. Real films switch by nuclei and moving walls, at lower fields. The free path holds no atoms, and its barrier depends on the cell's size. It was searched with PET-MAD, on which its way between the saddles rests. The other methods have only the saddle that is highest in the main one.", "known_errors": ["The checks against measurements give mean differences, for r²SCAN+rVV10 unless another method is named. Our marks were set beforehand. A value's is in brackets, and changes between compositions or stresses have to be within 50% of their size, with 80% going the right way.", "The polarisation, against the remanent one of AlScN, AlBN, AlYN, AlGdN, GaScN and ZnMgO films: 7% off on 15 values (mark 10%); the changes are 37% off; 6 of 6 go the right way. This met our marks.", "The steepest slope of a uniform reversal's energy against its polarisation, in stress-free cells, against alloy films' coercive fields: 4.0 times as large on 9 values (mark 50%). This missed our marks. In clamped AlScN it's 6 times. Films switch by nuclei and moving walls.", "That slope's relative changes, against those of coercive fields: the changes are 39% off; 12 of 14 go the right way. This met our marks.", "Barriers have no measured values. Other dopants weren't checked, nor the effects of vacancies.", "VASP's r²SCAN+rVV10 differs by 1% on 6 barriers (of 228 meV per formula unit on average).", "In undoped crystals, on 24 barriers (of 409 meV per formula unit on average), the differences from the RPA are 3% for r²SCAN+rVV10, 4% for r²SCAN, 8% for PBEsol, 4% for LDA and 2% for HSE06.", "The free path is searched twice, the second time harder, and the lower sound one is kept. ", "Our DFT code warns that the Berry phases' mesh is coarse, but 2×2×4 k-points changed 7 polarisations by 0.2% at most.", "Another quasi-random arrangement of the dopants changed 12 uniform barriers by 4% on average, and 19 meV per formula unit at most."], "starting_state": {"r²SCAN+rVV10": {"a_A": 3.259, "c_A": 5.002, "c_over_a": 1.535, "mean_u": 0.3943, "least_and_most_buckling_of_a_column_A": [0.34, 0.62], "volume_per_cation_site_A3": 23.01, "by_element": {"Al": {"coordination": 4.0, "bond_A": 1.905, "bader_charge_e": 2.49}, "Sc": {"coordination": 4.0, "bond_A": 2.072, "bader_charge_e": 1.88}, "Zn": {"coordination": 3.9, "bond_A": 2.038, "bader_charge_e": 1.06}, "Si": {"coordination": 4.0, "bond_A": 1.791, "bader_charge_e": 3.13}, "N": {"coordination": 3.8, "bond_A": 1.942, "bader_charge_e": -2.27}}}, "gap_eV": {"r²SCAN+rVV10": 3.53, "HSE06": 4.42}}, "uniform_reversal": {"by the layered hexagonal structure": {"motion": "Each buckled layer flattens, and buckles the other way.", "barrier_meV_per_formula_unit": {"r²SCAN+rVV10": 87.0, "r²SCAN": 96.4, "PBEsol": 58.0, "LDA": 51.1, "HSE06": 85.8}, "polarisation_uC_per_cm2": {"r²SCAN+rVV10": 111.4, "r²SCAN": 112.2, "PBEsol": 109.5, "LDA": 109.8}, "steepest_slope_as_a_field_there_and_back_MV_per_cm": {"r²SCAN+rVV10": [12.6, 11.9], "r²SCAN": [13.7, 13.1], "PBEsol": [9.1, 8.5], "LDA": [8.5, 7.7]}, "reversed_state's_energy_meV_per_formula_unit": {"r²SCAN+rVV10": 7.7, "r²SCAN": 7.5, "PBEsol": 7.2, "LDA": 7.4}, "r²SCAN+rVV10": {"anions'_mean_travel_against_the_cations_A": 1.059, "effective_charge_of_an_anion_over_that_travel_e": -3.02, "images": {"charge_switched_uC_per_cm2": [0.0, 7.6, 17.6, 31.7, 51.2, 77.3, 116.1, 146.8, 172.6, 191.8, 205.6, 215.3, 222.7], "energy_meV_per_formula_unit": [0.0, 6.2, 22.7, 47.5, 72.8, 84.0, 80.3, 86.5, 75.5, 51.7, 28.8, 13.5, 7.7], "largest_force_left_eV_per_A": 0.04}}, "top": {"r²SCAN+rVV10": {"a_A": 3.401, "c_A": 4.391, "c_over_a": 1.291, "mean_u": 0.5309, "least_and_most_buckling_of_a_column_A": [-0.16, -0.09], "volume_per_cation_site_A3": 21.99, "by_element": {"Al": {"coordination": 4.2, "bond_A": 1.948, "bader_charge_e": 2.51}, "Sc": {"coordination": 4.7, "bond_A": 2.106, "bader_charge_e": 1.88}, "Zn": {"coordination": 3.9, "bond_A": 2.051, "bader_charge_e": 1.07}, "Si": {"coordination": 3.9, "bond_A": 1.81, "bader_charge_e": 3.11}, "N": {"coordination": 4.2, "bond_A": 1.987, "bader_charge_e": -2.28}}}, "gap_eV": {"r²SCAN+rVV10": 2.16, "HSE06": 2.99}}}}, "lowest_free_path_found": {"search": "PET-MAD relaxed 10 paths, towards 1 reversed state. The one that was kept, by its r²SCAN+rVV10 top, began as the route by the layered hexagonal structure, taken by single columns. It has 19 high summits in PET-MAD, of which r²SCAN+rVV10 refined 1.", "barrier_meV_per_formula_unit": {"r²SCAN+rVV10": 61.6, "r²SCAN": 59.7, "PBEsol": 59.2, "HSE06": 59.9}, "r²SCAN+rVV10": {"barrier_eV_per_cell": 2.96, "barrier_over_the_lowest_uniform_one": 0.71, "columns_at_the_top": {"under a fifth of the way": 10, "on their way": 1, "over four fifths of the way": 13}}, "top": {"r²SCAN+rVV10": {"a_A": 3.286, "c_A": 4.961, "c_over_a": 1.51, "mean_u": 0.5125, "least_and_most_buckling_of_a_column_A": [-0.59, 0.61], "volume_per_cation_site_A3": 23.2, "by_element": {"Al": {"coordination": 3.9, "bond_A": 1.9, "bader_charge_e": 2.5}, "Sc": {"coordination": 4.0, "bond_A": 2.086, "bader_charge_e": 1.89}, "Zn": {"coordination": 4.0, "bond_A": 2.018, "bader_charge_e": 1.08}, "Si": {"coordination": 3.0, "bond_A": 1.731, "bader_charge_e": 3.0}, "N": {"coordination": 3.7, "bond_A": 1.937, "bader_charge_e": -2.27}}}, "gap_eV": {"r²SCAN+rVV10": 3.17, "HSE06": 4.01}}}, "changes": {"from": "AlN with Sc on 33.3% of the cation sites, stress-free", "the barrier to uniform reversal by the layered hexagonal structure, in meV per formula unit": {"r²SCAN+rVV10": 5.2, "r²SCAN": 5.2, "PBEsol": 5.3, "LDA": 5.1, "HSE06": 5.5, "methods_agree_on_the_sign": "yes"}, "the barrier on the lowest free path found, in meV per formula unit": {"r²SCAN+rVV10": 1.6, "r²SCAN": 1.6, "HSE06": 3.0, "methods_agree_on_the_sign": "too close to tell"}, "the polarisation that reverses by the layered hexagonal structure, in μC/cm²": {"r²SCAN+rVV10": 0.9, "r²SCAN": 0.9, "PBEsol": 1.1, "LDA": 1.2, "methods_agree_on_the_sign": "yes"}}, "r²SCAN+rVV10_structure_at_the_top_by_the_layered_hexagonal_structure": {"cell_A": [[10.203, 0.0, 0.0], [0.0, 11.782, 0.0], [0.0, 0.0, 8.782]], "fractional_positions": {"Al": "0.9976 0.0110 0.9608; 0.1615 0.2495 0.9615; 0.9981 0.1624 0.2145; 0.9948 0.0075 0.4687; 0.1584 0.2461 0.4684; 0.9948 0.1706 0.7158; 0.1550 0.4114 0.7088; 0.1596 0.9263 0.2164; 0.9938 0.5011 0.4603; 0.9907 0.6694 0.7190; 0.1585 0.9226 0.7113; 0.3292 0.1656 0.2149; 0.5011 0.4138 0.2148; 0.5046 0.2485 0.4604; 0.3334 0.4964 0.9600; 0.5064 0.7424 0.9563; 0.5053 0.9166 0.2162; 0.5084 0.7517 0.4738; 0.5098 0.9142 0.7142; 0.8334 0.2509 0.9649; 0.6714 0.1624 0.2238; 0.6709 0.9985 0.4637; 0.8335 0.2440 0.4671; 0.6709 0.1654 0.7082; 0.6686 0.4993 0.9676; 0.8393 0.9234 0.2240; 0.6676 0.4983 0.4657; 0.8350 0.7523 0.4633; 0.6782 0.6681 0.7083; 0.8357 0.9210 0.7063", "Sc": "0.1668 0.4090 0.2215; 0.9954 0.4945 0.9696; 0.1621 0.7571 0.9674; 0.1533 0.7534 0.4632; 0.3336 0.9953 0.9682; 0.5054 0.2501 0.9789; 0.3373 0.9988 0.4666; 0.3314 0.1692 0.7181; 0.5098 0.4148 0.7221; 0.3387 0.6688 0.2173; 0.3345 0.4934 0.4733; 0.3332 0.6708 0.7173; 0.6727 0.0001 0.9696; 0.8277 0.4085 0.2289; 0.8312 0.7569 0.9692; 0.6681 0.6671 0.2249", "Zn": "0.9981 0.6714 0.2024", "Si": "0.8354 0.4150 0.7028", "N": "0.9989 0.0057 0.2360; 0.1615 0.2331 0.2364; 0.9949 0.1679 0.4889; 0.1496 0.4095 0.4832; 0.9953 0.0073 0.7283; 0.1517 0.2525 0.7292; 0.9962 0.1734 0.9759; 0.1750 0.4096 0.9773; 0.9959 0.5029 0.2354; 0.1661 0.7652 0.2266; 0.9833 0.6575 0.5016; 0.1526 0.9291 0.4823; 0.9861 0.4869 0.7248; 0.1541 0.7604 0.7266; 0.9964 0.6642 0.9545; 0.1515 0.9312 0.9818; 0.3375 0.0001 0.2283; 0.5020 0.2467 0.2335; 0.3337 0.1793 0.4768; 0.5146 0.4086 0.4828; 0.3358 0.9882 0.7275; 0.5141 0.2423 0.7322; 0.3220 0.1719 0.9853; 0.5027 0.4267 0.9808; 0.3435 0.4908 0.2320; 0.5043 0.7618 0.2412; 0.3418 0.6720 0.4804; 0.5164 0.9125 0.4863; 0.3201 0.4904 0.7300; 0.5178 0.7511 0.7253; 0.3436 0.6606 0.9745; 0.5054 0.9000 0.9805; 0.6672 0.0004 0.2374; 0.8357 0.2342 0.2404; 0.6680 0.1642 0.4786; 0.8309 0.4116 0.4867; 0.6728 0.0031 0.7243; 0.8302 0.2606 0.7249; 0.6814 0.1708 0.9889; 0.8190 0.4080 0.9782; 0.6556 0.4924 0.2392; 0.8361 0.7643 0.2387; 0.6707 0.6628 0.4849; 0.8358 0.9205 0.4787; 0.6940 0.5010 0.7276; 0.8304 0.7595 0.7237; 0.6610 0.6574 0.9770; 0.8481 0.9280 0.9877"}}, "run_times": ["one route's r²SCAN+rVV10 relaxations and elastic bands in our DFT code, with starts and steps from PET-MAD (96 atoms): 878 s on 8 vCPUs (AMD EPYC 9755).", "a search for paths with PET-MAD, and its r²SCAN+rVV10 saddles in our DFT code, 2 runs (96 atoms): 2,780 to 4,278 s each on 16 vCPUs (AMD EPYC 9755, Intel Xeon 6975P-C).", "r²SCAN+rVV10 single points in our DFT code, with a search for lower electronic states and Bader charges (96 atoms): 939 s on 8 vCPUs (AMD EPYC 9755).", "the phases, bands and saddle relaxed again in r²SCAN, in our DFT code, with steps from PET-MAD (96 atoms): 499 s on 8 vCPUs (AMD EPYC 9755).", "r²SCAN single points in our DFT code, with a search for lower electronic states (96 atoms): 332 s on 8 vCPUs (AMD EPYC 9755).", "the phases, bands and saddle relaxed again in PBEsol, in our DFT code, with steps from PET-MAD (96 atoms): 352 s on 8 vCPUs (AMD EPYC 9755).", "PBEsol single points in our DFT code, with a search for lower electronic states (96 atoms): 90 s on 8 vCPUs (AMD EPYC 9755).", "the phases, bands and saddle relaxed again in LDA, in our DFT code, with steps from PET-MAD (96 atoms): 454 s on 8 vCPUs (AMD EPYC 9755).", "LDA single points in our DFT code, with a search for lower electronic states (96 atoms): 107 s on 8 vCPUs (AMD EPYC 9755).", "HSE06 single points in our DFT code, with a search for lower electronic states (96 atoms): 38 s on one H100.", "r²SCAN+rVV10 single points in our DFT code, with a search for lower electronic states and Berry phases (96 atoms): 542 s on 8 vCPUs (AMD EPYC 9755).", "r²SCAN single points in our DFT code, with a search for lower electronic states and Berry phases (96 atoms): 455 s on 8 vCPUs (AMD EPYC 9755).", "PBEsol single points in our DFT code, with a search for lower electronic states and Berry phases (96 atoms): 111 s on 8 vCPUs (AMD EPYC 9755).", "LDA single points in our DFT code, with a search for lower electronic states and Berry phases (96 atoms): 141 s on 8 vCPUs (AMD EPYC 9755)."]}